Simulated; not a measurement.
{"formula": "Ca6AuIn2", "space_group": "P4_2/mnm", "property": "barrier to an atom's migration", "of": {"atom": "Ca", "mechanism": "vacancy", "path": "the easiest that leads in all three directions"}, "method": {"name": "r²SCAN in a supercell, on paths from nudged elastic bands in the learned potential PET-MAD", "program": "The DFT code, with UPET 0.3.1 and ASE 3.30 for the paths", "known_error": "For vacancies in eight pure metals in our tests, plain r²SCAN missed measured barriers by 0.12 eV on average."}, "notes": ["The barrier is the least energy, above the lowest form of one isolated vacancy, at which the hops that were found join into one network in three directions. The energy to make the vacancy, its binding to other defects, and zero-point motion are left out.", "The supercell has 72 atoms and repeats every 14.5 Å, with the crystal's lattice held. The vacancy is neutral, since the crystal is a metal.", "The potential's own figures and the size corrections come from structures that the learned potential PET-MAD relaxed and DFT didn't. The potential was trained on r²SCAN.", "Only hops between Ca's own sites were tried, though in an alloy a path through another element's may be lower.", "Each energy has its own size correction, for the strain between the defect and its periodic copies, which the potential finds in a cell of 288 atoms.", "An element's sites are numbered in the order in which the structure lists them.", "The search follows a limited number of forms and hops, and can miss a lower path.", "Fixed settings of the search for hops, unless a run says otherwise: BFGS relaxes the defect's forms to 0.015 eV/Å or for 150 steps, whichever comes first. Each hop is first relaxed halfway along, in up to 5 of the roomiest ways past the atoms in between. Only hops that may bear on a barrier, and a few more, get a band, by one of those ways. Another way gets one only if its middle lies below that band's top, so a lower way can be missed. A band starts with 5 to 9 images between its ends, and has springs of 1 eV/Å² and the improved tangent. FIRE moves it to 0.3 eV/Å or for 25 steps, and then, with its top image climbing and looser limits for the others, to 0.04 eV/Å or for 80 steps. A band that passes a resting place is split there. A top image that hasn't settled is then moved on its own, by BFGS. A hop is given up if its ends relax to other places, if over 0.12 eV/Å is left on its top image, or if an atom jumps over 2.2 Å between images. In a larger cell BFGS relaxes each form and saddle to 0.01 eV/Å or for 110 steps, with a saddle kept from moving along its unstable mode, or along its band if none is found. It counts as lost there if its fastest atom's distance to one of its 4 nearest neighbours changes by over 0.3 Å. Any band still running 120 minutes into the search is stopped, and so is any relaxation at 180 minutes.", "Fixed settings of the denser bands in PET-MAD: up to 12 hops that still have no saddle, and may decide the easiest path or the barrier that was asked for, get such bands from two starts, and keep the lower. Those have 7 to 35 images between their ends, whatever number the run has set, and springs of 5 eV/Å². FIRE moves them whole for up to 250 steps, and only then do their top images climb, by BFGS. They are given up 220 minutes into the search, and in this potential the search's other two limits on time are 180 minutes longer than usual.", "Fixed settings of DFT's correction of a hop: it takes up to 10 quasi-Newton steps, which start from the potential's force constants and move no atom over 0.2 Å. They end once the next is predicted to change the energy by under 0.02 eV, or 0.06 after the last that is allowed, and that change is added. A saddle whose first forces reach 0.15 eV/Å (rms) is also tested by a step off it, if any step is left.", "The values leave out spin–orbit coupling."], "values": {"barrier_in_all_three_directions_eV": 0.97, "hops_calculated_in_DFT": [{"between": "two Ca1 sites", "atoms_move_by_Å": [3.68, 3.61], "saddle_above_the_lowest_form_eV": 0.97}], "neighbours_of_the_atom_that_moves_farthest": {"at_the_limiting_saddle": "3 In at 3.25 to 3.49 Å and 4 Ca at 3.37 to 3.92 Å", "nearest_other_atom_there": "Au at 4.13 Å", "nearest_In_there_had_they_not_moved": "3.13 to 3.55 Å", "nearest_In_when_it_is_on_its_lattice_site": "3 at 3.29 to 3.36 Å"}, "size_correction_in_the_barrier_eV": 0.02, "by_the_learned_potential_alone": {"barrier_in_all_three_directions_eV": 0.92, "energies_along_the_limiting_hop_without_size_correction_eV": [0.0, 0.24, 0.6, 0.84, 0.9, 0.73, 0.49, 0.2, 0.0], "limiting_hop_bows_by_Å": 0.3}}, "structure": {"cell": {"a": 10.226, "c": 5.359}, "sites": [["Ca", "4f", 0.384, 0.384, 0], ["Ca", "8i", 0.0349, 0.2983, 0], ["Au", "2a", 0, 0, 0], ["In", "4g", 0.2865, 0.7135, 0]], "relaxed_in": "r²SCAN", "starting_structure": "a calculated one from the Alexandria database"}, "ground_state": {"method": "r²SCAN", "program": "dft", "energy_above_hull_meV_per_atom": 17, "magnetic_order": "none"}, "notes_on_the_results": {"notes": ["As the potential relaxes it, without DFT, the vacancy is at Ca1. A plain vacancy at Ca2 isn't stable.", "On the potential's vacancy and saddle, r²SCAN found forces of 0.04 eV/Å (rms). Relaxing them in r²SCAN moved atoms by up to 0.07 Å. That took 1 step for the vacancy and 1 step for the saddle.", "Of 7 candidate hops, the potential has a finished band for 2. With no correction for the cell's size, it has the limiting hop's top at 0.90 eV. The lowest hop that this calculation left to the potential is one in which 2 atoms move together, by 3.61 and 3.61 Å, with its top at 0.59 eV. Those with no finished band include one of 3.35 Å along ⟨110⟩, whose roughly relaxed middle lies at 0.03 eV.", "The easiest path, which crosses the crystal along c, takes 0.75 eV, by a calculation that rests partly on structures which only the potential relaxed.", "In the supercell the potential has 0.59 eV for the saddle that limits its own easiest path, and on the same structures, with no atom moved, a second potential, PET-OMat, has 0.62 eV."]}, "run_times": {"this_property": ["The learned potential PET-MAD, relaxations and nudged elastic bands for a vacancy's hops, then single points of the smaller cell in PET-OMat (71 atoms, at least 2 paths, minima and saddles relaxed again with 287 atoms): 3.6 min on 16 vCPUs (Intel Xeon).", "The learned potential PET-MAD, finite-difference Hessian to precondition DFT's steps, 2 runs (71 atoms): 37 to 45 s each on 4 vCPUs.", "r²SCAN single point, 4 runs (71 atoms, 3×3×3 k-mesh): 64 s to 3.5 min each on 16 vCPUs, summing to 8.8 min.", "Together these used 3.4 vCPU-hours."]}}